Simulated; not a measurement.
{"formula": "TmCd2SbO6", "space_group": "R3", "property": "Mössbauer parameters", "of": {"nucleus": "121Sb"}, "method": {"name": "r²SCAN", "program": "our DFT code", "known_error": "In our tests its isomer shifts missed 16 measured ones by 0.5 mm/s on average, and its quadrupole couplings missed 83 measured ones of various elements, three of them Sb's, by 10% in the median."}, "notes": ["The parameters are for atoms at rest. Velocities are for the γ ray of 37.13 keV. The coupling is eQVzz, for the ground level's tabulated quadrupole moment Q of −543 mb (Stone, IAEA, INDC(NDS)-0833, 2021).", "The isomer shift is against InSb, from the density at the nucleus by a straight line that is fitted to the measured shifts of 16 sites. In our tests that line put InSb itself at +0.47 mm/s, and not at zero. How well it ranks similar crystals hasn't been tested. Any hyperfine field from the 4f moments of Tm is left out.", "Spin–orbit coupling is left out, which can move the gradients at and beside Sb. In our tests it moved some heavy elements' by next to nothing, and Bi's in Bi₂Se₃ by over half.", "The remaining notes are on the crystal's structure and ground state.", "Tm is calculated as trivalent, with its 4f electrons held in the core, so their moment and levels are left out. Its PAW file is pslibrary's, regenerated with an added f projector that was set by agreement with VASP.", "Tm's empty 4f level may really lie below the conduction band, and narrow the gap.", "The gap in r²SCAN is usually too narrow, unless a real 4f level lies inside it.", "The ground state's values with spin–orbit coupling are our DFT code's without it, plus the changes that VASP finds in r²SCAN, since our DFT code can't add it with our PAW files that hold 4f electrons in the core."], "values": {"sites": {"Sb": {"isomer_shift_mm_per_s": 8.22, "quadrupole_coupling_mm_per_s": -0.1, "Vzz_1e21_V_per_m2": 0.23, "asymmetry": 0, "Vzz_axis": "along c"}}}, "structure": {"cell": {"a": 5.568, "c": 14.394}, "sites": [["Tm", "3a", 0, 0, 0], ["Cd", "3a", 0, 0, 0.2247], ["Cd", "3a", 0, 0, 0.7285], ["Sb", "3a", 0, 0, 0.5043], ["O", "9b", 0.0335, 0.6301, 0.2571], ["O", "9b", 0.0608, 0.3418, 0.0979]], "relaxed_in": "r²SCAN", "starting_structure": "a calculated one from the Alexandria database"}, "ground_state": {"method": "r²SCAN", "program": "our DFT code", "energy_above_hull_meV_per_atom": 0, "magnetic_order_without_4f_moments": "none"}, "notes_on_the_results": {"notes": ["By Löwdin's projections, Sb's valence shell holds 1.00 s and 1.83 p electrons, of which the p orbital along the axis of Vzz holds 0.61 electrons, and the two across it 0.61 each on average. These counts move charge from anions to cations, so they compare only between sites with like neighbours, and to about 0.03 electron. In our tests an imbalance of under 0.2 electron followed the gradient poorly. In a few test crystals an s electron was worth about −19 mm/s of shift, and a p electron +1."]}, "run_times": {"this_property": ["Our DFT code, r²SCAN single point with electric field gradients (10 atoms, 7×7×7 k-mesh): 26 s on 4 vCPUs (Intel Xeon).", "Our DFT code, r²SCAN single point (10 atoms, 7×7×7 k-mesh): 35 s on 4 vCPUs (Intel Xeon).", "Together these used 4.1 vCPU-minutes."]}}